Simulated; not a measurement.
{"material": "amorphous SiO₂/largely crystalline HfO₂ with an oxide layer of 75% Dy and 25% Ca", "family": "dipole layers between amorphous silica and largely crystalline hafnia", "design": {"dopant": "Ca", "codopant": "Dy", "share": 75}, "added_cations_1e14_per_cm2": {"Ca": 1.81, "Dy": 5.44}, "method": "Learned potentials made this structure. NEP89 quenched the two films, and PET-MAD relaxed them, and then, with every mass set to 25 u, melted the middle of the stack at 5000 K, held it at 3200 K for 4.5 ps, cooled it to 1400 K in 9 ps and then to 100 K, and relaxed it. r²SCAN in our DFT code at 500 eV (PAW, Γ point, dipole correction) then relaxed it for up to 12 steps, towards 0.12 eV/Å. Atoms tagged 0 stayed where the potentials put them, and those tagged 2 moved as one body. The undoped stacks' and crystalline oxides' values were calculated beforehand in our DFT code, with the same PAW files. A threshold shift is the vacuum step of a blank, which is the same stack with a layer of HfO₂, less this stack's. The learned potential is poor for open 4f shells, so it melted Y in place of Dy, and only the DFT relaxation tells the two apart. There Dy is trivalent, with its 4f electrons held in the core, so their levels are left out of the gap.", "check_against_measurements": "This method missed its check: for six elements, differences between mean shifts were 0.32 V off, where 0.25 was allowed and predicting no change gives 0.44. That supports a large change's direction, and not its size. The other quantities are unchecked. No measured shift was compared for Ca. Measured with Dy alone, in other stacks: about −0.25 V from a 1 nm cap, of which an unknown share reached the interface (Van Elshocht et al., Journal of Vacuum Science and Technology B 27, 209, 2009).", "limits": "There is no silicon channel, gate metal or fixed charge, and the layer was put at the interface by hand. The potentials have no explicit long-range electrostatics. PET-MAD's energies favour large dipoles more than r²SCAN's do, so it probably exaggerates differences between layers. The slab's free faces can set its gap. The melt's height is fixed by an assumed volume for each oxide, which the added thickness mostly repeats.", "note": "This is one small glass. Its step scatters from glass to glass by 0.6 to 1.2 V, depending on the layer, so only the mean of many is a prediction. A state's shares are as our DFT code divides it among the atoms, and another division would give other shares.", "caution": "Some of these results are doubtful; see the notes after them.", "zero_of_the_shifts": "The blank only adds HfO₂ to HfO₂, which should shift nothing, yet its vacuum step lies 0.26 ± 0.05 V from that of the stack with no layer, for an unknown cause. So the zero of these shifts is unsure by about that much, and those from the blank were mostly more negative than the measured ones.", "threshold_shift_of_all_cells_V": {"mean": -0.595, "standard_error": 0.078, "cells": 128, "mean_from_the_stack_with_no_layer": -0.33}, "r2SCAN": {"vacuum_step_hafnia_less_silica_eV": -2.408, "slab_gap_eV": 3.853, "highest_filled_state_shares": {"Si": 0.02, "O": 0.95, "Hf": 0.02, "Dy": 0.01, "Ca": 0.0}, "lowest_empty_state_shares": {"Si": 0.0, "O": 0.42, "Hf": 0.58, "Dy": 0.0, "Ca": 0.0}, "threshold_shift_V": 0.103, "largest_force_left_eV_per_angstrom": 0.106, "dopants": {"Ca": {"effective_coordination_number": 4.93, "oxygen_bond_angstrom": 2.284, "share_of_its_oxygens_on_Si": 0.27, "share_of_its_oxygens_on_Hf": 0.73}, "Dy": {"effective_coordination_number": 6.12, "oxygen_bond_angstrom": 2.311, "share_of_its_oxygens_on_Si": 0.52, "share_of_its_oxygens_on_Hf": 0.56}}, "Si_O_Si_bridges": 42, "oxygens_on_one_Si": 12, "O_O_bonds": 0}, "structure_from_the_learned_potentials": {"cell_angstrom": [10.5, 10.5, 29.0], "elements": "Si O Si Si Si O O Si O O Si O O O O O Si O Si O O O O Si O Si Si O O O O Si O O O Si Si Si O O O Si Si Si Si O Si O O O O O O Si O O Si O O O O O O O O O Si O O Si O O Hf Hf O O O O Hf O Hf O O O O O O O Hf O O O O Hf Hf O O O Hf Hf O O Hf Hf O O O Hf O O O O O O O Hf Hf O Hf O O O O O O O O Hf O Hf O Hf Hf O O Hf O Hf O Hf O Hf Hf O Dy O Dy Dy Dy O O Dy O Ca Dy O Ca O O O O O O", "tags": "0001010000011000011101010110001101000011101101101010110000110100111010112122212111221112112122221221222122112211222122111122111212112112212211111111111111111111111", "positions_angstrom": [[4.517, 4.554, 6.251], [3.075, 4.313, 6.945], [4.161, 9.939, 6.269], [8.505, 7.053, 12.084], [8.043, 7.101, 6.334], [4.265, 0.513, 10.275], [4.951, 3.144, 5.595], [3.866, 0.668, 8.749], [1.1, 3.578, 8.612], [8.564, 9.489, 8.7], [5.426, 1.963, 6.612], [9.128, 0.258, 10.894], [0.264, 9.478, 12.522], [9.339, 2.092, 8.34], [1.422, 2.11, 6.504], [8.844, 5.83, 5.738], [1.598, 0.598, 7.085], [3.488, 6.756, 14.91], [3.813, 0.164, 13.623], [4.986, 10.201, 12.583], [9.036, 8.365, 6.396], [5.605, 4.213, 11.501], [6.899, 2.22, 7.178], [5.579, 0.29, 11.192], [2.257, 0.732, 8.563], [5.685, 5.824, 11.354], [8.232, 9.576, 10.262], [7.51, 6.721, 7.832], [4.508, 1.939, 7.966], [8.569, 0.456, 6.443], [8.727, 7.17, 16.797], [2.101, 6.048, 14.322], [5.689, 4.797, 7.358], [6.633, 9.773, 10.508], [2.621, 10.382, 6.049], [6.006, 6.187, 8.131], [9.541, 4.578, 6.453], [8.461, 1.982, 6.958], [2.344, 4.896, 13.293], [5.624, 6.144, 9.741], [1.309, 5.536, 15.718], [9.264, 9.726, 7.233], [6.453, 3.032, 12.201], [9.445, 4.249, 11.949], [1.624, 3.633, 7.059], [2.643, 9.506, 13.759], [1.096, 8.969, 13.804], [5.227, 0.574, 5.797], [7.049, 6.419, 11.925], [0.638, 4.596, 6.194], [6.166, 2.646, 13.724], [5.017, 7.252, 7.41], [9.476, 5.838, 11.652], [5.017, 6.584, 14.143], [9.304, 4.631, 8.087], [4.519, 5.859, 5.26], [5.155, 7.275, 5.783], [0.322, 10.137, 7.277], [1.129, 7.31, 13.866], [3.292, 1.646, 13.292], [6.736, 7.377, 5.399], [10.208, 4.114, 13.362], [4.384, 8.617, 5.362], [4.37, 9.854, 7.908], [8.676, 8.219, 11.006], [9.949, 3.56, 10.568], [9.664, 0.21, 12.43], [8.979, 3.137, 5.936], [4.453, 0.321, 15.109], [10.008, 3.449, 8.972], [6.322, 1.713, 11.291], [8.357, 0.068, 13.41], [3.753, 2.872, 22.219], [1.34, 5.835, 19.737], [8.996, 1.461, 21.734], [3.755, 1.499, 23.694], [2.006, 3.989, 21.917], [3.926, 8.274, 20.052], [0.254, 2.875, 22.215], [4.995, 3.955, 17.188], [5.464, 3.462, 19.152], [2.193, 6.966, 18.465], [5.502, 1.461, 21.733], [3.751, 6.759, 23.664], [5.531, 5.278, 14.982], [9.888, 5.668, 19.296], [3.128, 0.185, 19.281], [2.008, 9.246, 21.905], [5.358, 6.977, 19.43], [1.692, 9.458, 17.312], [7.254, 4.32, 23.738], [5.532, 1.636, 18.258], [3.75, 4.317, 23.74], [0.257, 8.129, 22.186], [5.502, 5.467, 23.303], [9.002, 3.986, 21.923], [8.67, 0.437, 16.015], [3.759, 9.555, 23.724], [9.006, 0.205, 23.311], [0.12, 0.172, 16.696], [5.501, 3.987, 21.927], [0.256, 4.32, 23.732], [7.256, 8.126, 22.19], [1.013, 3.419, 16.774], [0.253, 6.759, 23.657], [5.499, 6.714, 21.711], [3.76, 2.719, 20.116], [9.016, 7.587, 18.726], [5.511, 9.244, 21.908], [2.006, 6.719, 21.707], [0.688, 0.088, 19.899], [8.027, 3.486, 12.245], [7.251, 1.501, 23.695], [0.258, 9.557, 23.724], [0.255, 1.5, 23.685], [9.222, 0.512, 19.837], [3.758, 8.127, 22.187], [7.251, 6.76, 23.666], [6.894, 4.577, 16.378], [4.44, 5.253, 19.442], [8.235, 4.592, 14.97], [1.894, 4.305, 18.469], [8.998, 6.716, 21.708], [7.26, 9.556, 23.729], [5.802, 7.92, 14.559], [8.991, 1.777, 18.353], [0.343, 7.876, 20.02], [2.005, 5.467, 23.296], [7.289, 7.672, 19.779], [7.251, 2.873, 22.22], [0.14, 2.858, 20.121], [7.221, 0.798, 17.504], [9.003, 5.467, 23.298], [9.497, 9.52, 18.229], [9.655, 4.093, 17.195], [5.508, 0.205, 23.312], [2.009, 1.463, 21.732], [8.952, 3.815, 19.055], [9.006, 9.244, 21.906], [2.009, 0.205, 23.31], [4.942, 7.116, 17.536], [1.989, 1.776, 19.591], [1.971, 9.044, 19.171], [4.684, 6.414, 12.532], [9.69, 6.086, 15.113], [0.237, 2.059, 15.443], [7.735, 9.091, 14.989], [4.706, 2.48, 15.348], [3.458, 5.526, 17.144], [10.359, 1.59, 12.831], [7.27, 3.016, 20.117], [1.546, 2.863, 13.618], [6.456, 9.676, 16.74], [5.193, 0.106, 19.933], [8.646, 2.32, 14.454], [2.716, 3.358, 15.677], [4.41, 8.875, 16.196], [7.363, 10.492, 19.466], [7.206, 4.83, 18.386], [8.713, 7.474, 13.645], [1.282, 1.661, 17.713], [7.011, 2.57, 16.232], [0.262, 9.466, 15.096]]}, "structure_after_r2SCAN": {"cell_angstrom": [10.5, 10.5, 29.0], "elements": "Si O Si Si Si O O Si O O Si O O O O O Si O Si O O O O Si O Si Si O O O O Si O O O Si Si Si O O O Si Si Si Si O Si O O O O O O Si O O Si O O O O O O O O O Si O O Si O O Hf Hf O O O O Hf O Hf O O O O O O O Hf O O O O Hf Hf O O O Hf Hf O O Hf Hf O O O Hf O O O O O O O Hf Hf O Hf O O O O O O O O Hf O Hf O Hf Hf O O Hf O Hf O Hf O Hf Hf O Dy O Dy Dy Dy O O Dy O Ca Dy O Ca O O O O O O", "tags": "0001010000011000011101010110001101000011101101101010110000110100111010112122212111221112112122221221222122112211222122111122111212112112212211111111111111111111111", "positions_angstrom": [[4.517, 4.554, 6.251], [3.075, 4.313, 6.945], [4.161, 9.939, 6.269], [8.592, 7.091, 12.053], [8.043, 7.101, 6.334], [4.283, 0.552, 10.276], [4.951, 3.144, 5.595], [3.866, 0.668, 8.749], [1.1, 3.578, 8.612], [8.564, 9.489, 8.7], [5.426, 1.963, 6.612], [9.158, 0.345, 10.812], [0.32, 9.551, 12.367], [9.339, 2.092, 8.34], [1.422, 2.11, 6.504], [8.844, 5.83, 5.738], [1.598, 0.598, 7.085], [3.614, 6.957, 14.754], [3.873, 0.23, 13.518], [5.107, 10.254, 12.566], [9.036, 8.365, 6.396], [5.641, 4.278, 11.552], [6.899, 2.22, 7.178], [5.626, 0.362, 11.159], [2.257, 0.732, 8.563], [5.766, 5.875, 11.336], [8.255, 9.636, 10.248], [7.51, 6.721, 7.832], [4.508, 1.939, 7.966], [8.569, 0.456, 6.443], [9.005, 7.392, 16.662], [2.262, 6.191, 14.138], [5.689, 4.797, 7.358], [6.663, 9.845, 10.465], [2.621, 10.382, 6.049], [6.006, 6.187, 8.131], [9.541, 4.578, 6.453], [8.461, 1.982, 6.958], [2.476, 5.043, 13.099], [5.668, 6.162, 9.736], [1.542, 5.641, 15.55], [9.264, 9.726, 7.233], [6.523, 3.087, 12.184], [9.512, 4.32, 11.912], [1.624, 3.633, 7.059], [2.707, 9.583, 13.536], [1.179, 9.042, 13.625], [5.227, 0.574, 5.797], [7.159, 6.39, 11.922], [0.638, 4.596, 6.194], [6.277, 2.686, 13.71], [5.017, 7.252, 7.41], [9.58, 5.9, 11.583], [5.154, 6.768, 14.029], [9.304, 4.631, 8.087], [4.519, 5.859, 5.26], [5.155, 7.275, 5.783], [0.322, 10.137, 7.277], [1.224, 7.391, 13.695], [3.423, 1.714, 13.133], [6.736, 7.377, 5.399], [10.306, 4.175, 13.313], [4.384, 8.617, 5.362], [4.37, 9.854, 7.908], [8.684, 8.288, 11.009], [9.99, 3.579, 10.559], [9.769, 0.321, 12.313], [8.979, 3.137, 5.936], [4.398, 0.379, 15.048], [10.008, 3.449, 8.972], [6.358, 1.793, 11.245], [8.498, 0.2, 13.339], [4.083, 3.022, 22.001], [1.674, 5.978, 19.513], [9.326, 1.611, 21.516], [4.085, 1.65, 23.476], [2.336, 4.14, 21.699], [4.268, 8.413, 19.818], [0.584, 3.026, 21.997], [5.179, 4.032, 17.058], [5.746, 3.597, 18.996], [2.527, 7.102, 18.245], [5.831, 1.612, 21.515], [4.081, 6.91, 23.446], [5.573, 5.437, 14.884], [10.21, 5.824, 19.061], [3.46, 0.323, 19.042], [2.338, 9.397, 21.687], [5.682, 7.08, 19.212], [1.985, 9.587, 17.099], [7.583, 4.47, 23.52], [5.796, 1.776, 18.103], [4.08, 4.468, 23.522], [0.586, 8.28, 21.968], [5.831, 5.618, 23.085], [9.332, 4.137, 21.705], [8.932, 0.578, 15.88], [4.089, 9.706, 23.506], [9.336, 0.356, 23.093], [0.4, 0.311, 16.493], [5.831, 4.138, 21.709], [0.585, 4.47, 23.514], [7.586, 8.277, 21.972], [1.292, 3.543, 16.557], [0.582, 6.91, 23.439], [5.829, 6.865, 21.493], [4.052, 2.871, 19.92], [9.337, 7.778, 18.571], [5.84, 9.395, 21.69], [2.335, 6.87, 21.489], [1.03, 0.231, 19.705], [8.099, 3.547, 12.218], [7.58, 1.652, 23.477], [0.587, 9.708, 23.506], [0.585, 1.651, 23.466], [9.59, 0.761, 19.619], [4.087, 8.278, 21.969], [7.58, 6.91, 23.448], [7.0, 4.722, 16.191], [4.727, 5.39, 19.288], [8.309, 4.779, 14.793], [2.172, 4.438, 18.254], [9.327, 6.866, 21.49], [7.59, 9.707, 23.511], [5.998, 8.058, 14.459], [9.323, 1.981, 18.098], [0.68, 8.021, 19.812], [2.335, 5.618, 23.078], [7.596, 7.853, 19.598], [7.58, 3.024, 22.002], [0.419, 2.964, 19.897], [7.511, 0.982, 17.348], [9.333, 5.618, 23.08], [9.821, 9.708, 18.075], [9.938, 4.313, 16.907], [5.838, 0.356, 23.094], [2.339, 1.614, 21.514], [9.238, 4.007, 18.777], [9.336, 9.395, 21.688], [2.339, 0.356, 23.091], [5.293, 7.162, 17.312], [2.315, 1.904, 19.366], [2.288, 9.191, 18.95], [4.782, 6.591, 12.438], [9.881, 6.145, 15.05], [0.501, 2.162, 15.265], [7.994, 9.192, 14.904], [4.876, 2.467, 15.335], [3.721, 5.645, 16.878], [10.512, 1.68, 12.699], [7.607, 3.19, 19.897], [1.736, 2.991, 13.395], [6.665, 9.888, 16.593], [5.532, 0.188, 19.714], [8.846, 2.434, 14.351], [2.961, 3.502, 15.459], [4.65, 8.998, 16.127], [7.725, 10.719, 19.3], [7.46, 4.998, 18.165], [8.861, 7.529, 13.592], [1.599, 1.79, 17.502], [7.265, 2.716, 16.121], [0.384, 9.532, 14.946]]}, "notes_on_the_results": {"known_limit": "Where our DFT code holds a lanthanide's 4f shell in the core, it uses pslibrary's PAW files with an added f projector. That projector was set by agreement with VASP, so a repeat in VASP isn't wholly independent. "}, "run_times": ["melt and quench of 2 cells with the learned potential PET-MAD, 64 runs (163 atoms): 2,611 to 8,496 s each on 4 vCPUs (AMD EPYC, Intel Xeon).", "r²SCAN relaxation in our DFT code, 128 runs (163 atoms): 133 to 1,072 s each on 16 vCPUs (AMD EPYC, Intel Xeon).", "HSE06 single point in our DFT code, 4 runs (163 atoms): 507 to 1,267 s each on 16 vCPUs (AMD EPYC, Intel Xeon)."]}